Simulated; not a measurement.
{"formula": "Cu2NiSiS4", "space_group": "Fmm2", "property": "magnetic ground state among collinear orders", "method": {"name": "r²SCAN", "program": "our DFT code", "known_error": "On metals of V to Ni other than oxides and halides in our tests, it told rightly whether a magnet has a net moment or is an antiferromagnet in 82 of 96, made strong magnets' net moments 14% too large on average, and gave moments to 13 of 22 that have no magnetic order. Its competing phases and elements may have used one too. Put on one zero, their energies agreed within 0.13 meV per atom in nine of ten, but about one magnetic run in fifty ended in another state."}, "notes": ["The moments are spins alone, and a site's is that within a sphere whose radius is about 0.4 of its atom's shortest bond.", "A label such as S1 counts that element's sites, in the structure's order.", "Plain r²SCAN's moments in the antiferromagnetic metals that we tested were about right where the measured ones are large, but 1 to 2 μB too high where those are about 2 μB or less. Plain r²SCAN also gives moments, small or large, to many metals that have no magnetic order."], "caution": "Some of these results are doubtful; see the notes after them.", "structure": {"cell": {"a": 7.238, "b": 7.486, "c": 10.273}, "sites": [["Cu", "8b", 0.25, 0.25, 0], ["Ni", "4a", 0, 0, 0.2373], ["Si", "4a", 0, 0, 0.7539], ["S", "8c", 0, 0.2339, 0.6333], ["S", "8d", 0.2446, 0, 0.8735]], "relaxed_in": "r²SCAN", "starting_structure": "a calculated one from the Open Quantum Materials Database"}, "values": {"magnetic_order": "antiferromagnetic", "kind_of_order_is_decided_in_this_method": true, "net_moment_μB_per_formula_unit": 0.0, "site_moments_μB": {"Ni": [1.28, -1.28], "S1": [0.04, -0.04], "S2": [0.06, -0.06]}, "list_of_orders_from_another_structure_or_filling": [{"order": "the ground state's order (spins opposed in all of the Ni–Ni pairs at 5.19 Å and half at 6.31 Å)", "energy_meV_per_magnetic_atom": -31}, {"order": "spins opposed in none of the Ni–Ni pairs at 5.19 Å and all at 6.31 Å", "energy_meV_per_magnetic_atom": -18.5}, {"order": "spins opposed in half of the Ni–Ni pairs at 5.19 Å and half at 6.31 Å", "energy_meV_per_magnetic_atom": -1.3}, {"order": "parallel spins", "energy_meV_per_magnetic_atom": 0}]}, "ground_state": {"method": "r²SCAN", "program": "our DFT code", "energy_above_hull_meV_per_atom": 11}, "repeats": [{"of": "relaxation and ground state", "report": ["VASP relaxed Cu₂NiSiS₄ again in r²SCAN, from our DFT code's structure but with its own starting spins, with VASP's own PAW files and energies of the elements. Our DFT code's values are in brackets.", "It has space group Fmm2, with a = 7.235 Å (7.238 Å), b = 7.494 Å (7.486 Å), c = 10.259 Å (10.273 Å), and no atom shifted by more than 0.014 Å within the cell.", "Formation energy: −0.547 eV per atom (−0.538).", "Volume: 17.38 Å³ per atom (17.39).", "Gap: 0.00 eV (0.00).", "Net moment: 0.00 μB per formula unit (0.00).", "Largest site moment: 1.28 μB (1.28).", "Magnetism: antiferromagnetic, with no net moment. Spins are opposed in half of the Ni–Ni pairs at 5.21 Å and in half at 6.28 Å. The spins form (100) layers 3.6 Å apart, two up and two down. The moments within atomic spheres, whose radii are about 0.4 of each atom's shortest bond and so grow with it, are Cu ±0.10 and 0.00; Ni ±1.28; S1 ±0.04; S2 ±0.05 μB.", "This is the lowest state found from nine collinear starts. On the structure relaxed from parallel spins, rougher runs with fewer k-points give the states these energies in meV per Ni, by the share of Ni–Ni pairs that are opposed: this order (half at 5.21 Å, half at 6.28 Å, none at 6.35 Å and all at 7.24 Å), −25; half at 5.21 Å, half at 6.28 Å, half at 6.35 Å and all at 7.24 Å, −24; half at 5.21 Å, half at 6.28 Å, all at 6.35 Å and all at 7.24 Å, −21; all at 5.21 Å, all at 6.28 Å, none at 6.35 Å and none at 7.24 Å, −5.9; parallel, 0. With the full k-points, and relaxed only where that promised a gain, this state lies 25 meV per Ni below parallel spins. Relaxing this order promised next to no gain, so its structure is the one to which the parallel start relaxed. The list leaves out further states, from −3.3 up."], "run_times": {"this_calculation": ["VASP, r²SCAN single point, 2 runs (16 atoms, light settings): 8.0 min (16 k-points, spin-polarised) and 8.3 min (128 k-points) on 4 vCPUs (AMD EPYC).", "VASP, r²SCAN single point, 12 runs (spin-polarised): from 5.7 min (16 atoms, 128 k-points, light settings) to 63 min (32 atoms, 128 k-points) on 16 vCPUs, summing to 4.3 h.", "VASP, r²SCAN single point (32 atoms, 128 k-points, spin-polarised): 86 min on 32 vCPUs (Intel Xeon).", "The learned potential PET-OMat, finite-difference Hessian to precondition DFT's relaxation, 2 runs: 10 s (16 atoms) and 13 s (32 atoms) on 4 vCPUs.", "VASP, r²SCAN relaxation (16 atoms, 72 k-points, spin-polarised, 4 steps): 16 min on 16 vCPUs (Intel Xeon).", "VASP, r²SCAN relaxation (32 atoms, 36 k-points, spin-polarised, 7 steps): 1.9 h on 32 vCPUs (Intel Xeon).", "VASP, r²SCAN single point with band energies (32 atoms, 128 k-points, bands at 80 k-points, spin-polarised): 63 min on 32 vCPUs (Intel Xeon).", "Together these used 214 vCPU-hours."]}}], "notes_on_the_results": {"notes": ["By their coarse meshes of k-points, the list's energies can be several meV off.", "The crystal's relaxation began in space group I-42m with 8 atoms in the primitive cell, and didn't keep that symmetry.", "Spins are opposed in all of the Ni–Ni pairs at 5.21 Å and in all at 6.28 Å. The spins form alternating (100) layers, 3.6 Å apart. In the usual tetragonal axes of the undistorted crystal, they are (110) layers.", "This is the lowest state found from seven collinear starts. The list's distances and energies, per Ni, are from rougher runs with fewer k-points, on the structure to which parallel spins first relaxed. With the two compared states relaxed and with the full k-points, this state lies 6.1 meV per Ni below parallel spins. The list leaves out the state without moments, which lies at +295.", "Parallel spins gain 101 meV per Ni on leaving the crystal's symmetry, under which the electrons share a degenerate level's orbitals equally. That comes from filling some of those orbitals rather than others, together with the distortion, and mostly from the filling if the atoms hardly move. The comparison of the orders allows for it.", "The list is from before parallel spins gained 101 meV per Ni, so its differences hold much of that gain, and aren't couplings of the spins.", "The ground state's bands, in r²SCAN, touch or overlap only slightly, and that functional can close a real gap."]}}